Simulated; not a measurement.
{"material": "amorphous SiO₂/largely crystalline HfO₂ with an oxide layer of 75% Ge and 25% Pr", "family": "dipole layers between amorphous silica and largely crystalline hafnia", "design": {"dopant": "Ge", "codopant": "Pr", "share": 25}, "added_cations_1e14_per_cm2": {"Ge": 5.44, "Pr": 1.81}, "method": "Learned potentials made this structure. NEP89 quenched the two films, and PET-MAD relaxed them, and then, with every mass set to 25 u, melted the middle of the stack at 5000 K, held it at 3200 K for 4.5 ps, cooled it to 1400 K in 9 ps and then to 100 K, and relaxed it. r²SCAN in our DFT code at 500 eV (PAW, Γ point, dipole correction) then relaxed it for up to 12 steps, towards 0.12 eV/Å. Atoms tagged 0 stayed where the potentials put them, and those tagged 2 moved as one body. The undoped stacks' and crystalline oxides' values were calculated beforehand in our DFT code, with the same PAW files. A threshold shift is the vacuum step of a blank, which is the same stack with a layer of HfO₂, less this stack's. The learned potential is poor for open 4f shells, so it melted La in place of Pr, and only the DFT relaxation tells the two apart. There Pr is trivalent, with its 4f electrons held in the core, so their levels are left out of the gap.", "check_against_measurements": "This method missed its check: for six elements, differences between mean shifts were 0.32 V off, where 0.25 was allowed and predicting no change gives 0.44. That supports a large change's direction, and not its size. The other quantities are unchecked. No measured shift was compared for Ge. No measured shift was compared for Pr.", "limits": "There is no silicon channel, gate metal or fixed charge, and the layer was put at the interface by hand. The potentials have no explicit long-range electrostatics. PET-MAD's energies favour large dipoles more than r²SCAN's do, so it probably exaggerates differences between layers. The slab's free faces can set its gap. The melt's height is fixed by an assumed volume for each oxide, which the added thickness mostly repeats.", "note": "This is one small glass. Its step scatters from glass to glass by 0.6 to 1.2 V, depending on the layer, so only the mean of many is a prediction. A state's shares are as our DFT code divides it among the atoms, and another division would give other shares.", "caution": "Some of these results are doubtful; see the notes after them.", "zero_of_the_shifts": "The blank only adds HfO₂ to HfO₂, which should shift nothing, yet its vacuum step lies 0.26 ± 0.05 V from that of the stack with no layer, for an unknown cause. So the zero of these shifts is unsure by about that much, and those from the blank were mostly more negative than the measured ones. This layer's mean shift is negative from the blank and positive from the stack with no layer, so the calculation doesn't show which way it moves a threshold.", "threshold_shift_of_all_cells_V": {"mean": -0.194, "standard_error": 0.071, "cells": 126, "mean_from_the_stack_with_no_layer": 0.079}, "r2SCAN": {"vacuum_step_hafnia_less_silica_eV": -0.737, "slab_gap_eV": 3.543, "highest_filled_state_shares": {"O": 0.95, "Si": 0.0, "Hf": 0.05, "Ge": 0.0, "Pr": 0.0}, "lowest_empty_state_shares": {"O": 0.63, "Si": 0.06, "Hf": 0.05, "Ge": 0.23, "Pr": 0.03}, "threshold_shift_V": -0.353, "largest_force_left_eV_per_angstrom": 0.091, "dopants": {"Ge": {"effective_coordination_number": 3.9, "oxygen_bond_angstrom": 1.751, "share_of_its_oxygens_on_Si": 0.4, "share_of_its_oxygens_on_Hf": 0.35}, "Pr": {"effective_coordination_number": 4.45, "oxygen_bond_angstrom": 2.331, "share_of_its_oxygens_on_Si": 0.12, "share_of_its_oxygens_on_Hf": 0.62}}, "Si_O_Si_bridges": 43, "oxygens_on_one_Si": 10, "O_O_bonds": 0}, "structure_from_the_learned_potentials": {"cell_angstrom": [10.5, 10.5, 29.0], "elements": "O O O Si O O Si Si O O O O O O Si O O Si Si O O O Si O O Si Si Si Si O O O Si Si O O O O O O O O O Si O Si O O O O O O Si Si Si O Si O Si O Si O O Si O Si Si O O O O O O O Hf Hf O O O Hf O O O Hf O Hf Hf O O O O Hf O Hf O O Hf O Hf O Hf O O Hf O Hf O O O O O O Hf O O O O Hf Hf Hf O O O O O Hf O Hf O O O Hf Hf Hf O O Hf O Hf O O O O O O O Ge O O O O O Ge Ge O O O Ge O O Ge O Pr Pr Ge O O", "tags": "01010100010011000111100111110000001010000111001100110011100000001111001121211112211112222111111121111222212212222111221122211112121121122122112111111111111111111111111", "positions_angstrom": [[1.491, 1.993, 8.65], [2.316, 4.292, 9.989], [9.067, 2.102, 5.144], [5.955, 8.385, 11.161], [9.126, 8.83, 7.302], [0.664, 4.213, 11.952], [10.117, 4.784, 8.026], [3.852, 3.66, 6.313], [1.049, 8.034, 7.369], [5.315, 8.776, 9.717], [8.272, 7.332, 5.302], [5.706, 0.946, 7.871], [7.256, 2.072, 9.71], [0.337, 10.215, 8.501], [5.2, 6.271, 6.928], [8.322, 10.027, 5.107], [3.523, 3.583, 7.873], [0.626, 0.908, 9.501], [2.198, 4.539, 11.585], [3.552, 5.118, 14.858], [9.389, 6.083, 12.081], [2.605, 4.09, 5.401], [10.39, 8.672, 8.304], [1.441, 0.189, 10.707], [8.631, 3.621, 11.414], [8.433, 2.159, 10.821], [8.582, 8.953, 10.469], [9.78, 4.783, 11.257], [1.323, 4.971, 5.776], [8.034, 4.657, 5.498], [4.728, 7.453, 5.922], [4.507, 6.543, 8.375], [7.152, 0.854, 8.622], [3.943, 8.838, 6.218], [2.997, 7.786, 10.23], [4.949, 4.838, 6.224], [10.03, 4.864, 9.629], [9.481, 3.463, 7.322], [6.614, 1.457, 5.426], [8.233, 0.871, 7.403], [0.058, 4.29, 5.036], [7.766, 10.098, 9.593], [5.082, 7.114, 11.686], [4.074, 7.982, 9.022], [1.112, 4.947, 7.404], [1.286, 8.006, 5.756], [9.789, 1.582, 10.156], [3.658, 2.092, 10.169], [4.82, 10.1, 5.791], [6.773, 6.34, 7.189], [7.97, 1.217, 12.213], [9.78, 8.151, 9.699], [9.26, 3.594, 5.705], [5.319, 1.043, 6.281], [2.739, 2.979, 9.13], [5.946, 9.669, 12.166], [3.869, 2.153, 11.783], [9.29, 6.03, 7.387], [9.034, 8.709, 5.677], [0.013, 8.662, 5.028], [8.076, 6.075, 6.305], [2.578, 8.879, 5.368], [1.52, 6.485, 5.279], [8.101, 0.973, 5.78], [7.47, 7.892, 10.952], [3.461, 7.314, 11.733], [2.55, 8.883, 14.224], [3.335, 8.439, 12.874], [3.565, 8.89, 7.797], [4.25, 2.17, 5.885], [6.591, 0.58, 14.593], [9.312, 9.455, 11.864], [6.918, 5.351, 23.266], [4.276, 2.206, 14.792], [4.206, 5.588, 23.366], [6.937, 7.39, 16.956], [3.26, 3.553, 12.31], [8.274, 1.396, 20.894], [1.387, 7.501, 17.772], [4.322, 1.686, 23.405], [8.23, 0.237, 23.408], [3.723, 1.038, 17.341], [1.838, 4.968, 17.062], [10.186, 1.158, 19.228], [5.173, 6.565, 16.584], [6.987, 7.279, 22.579], [1.424, 3.544, 21.796], [5.284, 7.301, 23.798], [0.004, 3.469, 23.385], [0.569, 9.943, 19.839], [4.243, 8.746, 18.489], [1.456, 5.735, 18.96], [6.647, 9.403, 16.962], [3.145, 6.348, 16.399], [7.311, 4.153, 20.013], [2.192, 3.938, 19.922], [9.58, 9.059, 23.201], [2.497, 6.767, 20.448], [4.293, 7.605, 20.018], [10.134, 4.838, 18.568], [7.085, 2.149, 19.273], [8.046, 8.037, 23.972], [8.333, 6.161, 21.434], [9.196, 5.088, 22.959], [5.713, 1.935, 21.972], [3.098, 2.373, 18.942], [2.736, 2.095, 22.323], [4.916, 5.376, 21.551], [8.843, 2.385, 18.422], [2.352, 5.001, 22.802], [3.001, 10.478, 23.565], [8.505, 8.992, 21.49], [6.408, 3.857, 21.817], [8.664, 7.44, 18.14], [3.387, 9.102, 21.231], [6.152, 0.338, 19.791], [10.279, 6.748, 23.445], [4.195, 8.915, 23.035], [10.415, 8.536, 18.58], [7.942, 0.511, 16.215], [4.653, 3.636, 23.88], [5.514, 10.496, 23.525], [8.041, 3.276, 22.864], [1.56, 1.785, 15.491], [10.443, 7.052, 19.944], [8.717, 5.875, 19.465], [4.499, 3.83, 17.047], [9.407, 1.78, 22.742], [3.704, 5.993, 18.565], [0.228, 0.331, 23.352], [6.238, 6.706, 19.205], [5.44, 4.945, 18.45], [6.85, 0.096, 21.899], [5.254, 10.368, 18.084], [9.072, 10.138, 14.656], [2.899, 7.329, 23.261], [1.709, 0.199, 21.832], [0.088, 1.374, 12.854], [1.316, 6.806, 22.054], [5.821, 8.75, 21.632], [0.332, 1.81, 21.178], [0.073, 5.026, 21.382], [0.858, 8.775, 22.168], [8.446, 2.454, 15.773], [1.205, 9.562, 13.522], [1.146, 2.035, 18.282], [1.491, 0.413, 12.418], [7.286, 4.944, 17.318], [6.313, 4.096, 14.763], [2.149, 7.61, 15.106], [2.902, 0.983, 20.148], [5.432, 1.978, 12.152], [4.643, 3.847, 15.302], [3.136, 1.165, 15.637], [3.109, 0.972, 12.617], [5.116, 3.113, 19.422], [3.375, 9.988, 15.085], [7.746, 4.114, 15.761], [9.214, 4.912, 15.222], [6.551, 1.43, 17.445], [6.274, 0.692, 12.943], [9.416, 10.309, 17.7], [0.214, 3.354, 16.54], [9.609, 6.965, 14.124], [9.288, 0.231, 13.079], [7.819, 7.348, 15.249], [2.558, 6.034, 12.066]]}, "structure_after_r2SCAN": {"cell_angstrom": [10.5, 10.5, 29.0], "elements": "O O O Si O O Si Si O O O O O O Si O O Si Si O O O Si O O Si Si Si Si O O O Si Si O O O O O O O O O Si O Si O O O O O O Si Si Si O Si O Si O Si O O Si O Si Si O O O O O O O Hf Hf O O O Hf O O O Hf O Hf Hf O O O O Hf O Hf O O Hf O Hf O Hf O O Hf O Hf O O O O O O Hf O O O O Hf Hf Hf O O O O O Hf O Hf O O O Hf Hf Hf O O Hf O Hf O O O O O O O Ge O O O O O Ge Ge O O O Ge O O Ge O Pr Pr Ge O O", "tags": "01010100010011000111100111110000001010000111001100110011100000001111001121211112211112222111111121111222212212222111221122211112121121122122112111111111111111111111111", "positions_angstrom": [[1.491, 1.993, 8.65], [2.291, 4.279, 9.963], [9.067, 2.102, 5.144], [5.926, 8.318, 11.126], [9.126, 8.83, 7.302], [0.65, 4.14, 11.935], [10.117, 4.784, 8.026], [3.852, 3.66, 6.313], [1.049, 8.034, 7.369], [5.277, 8.767, 9.705], [8.272, 7.332, 5.302], [5.706, 0.946, 7.871], [7.242, 2.089, 9.68], [0.323, 10.23, 8.424], [5.2, 6.271, 6.928], [8.322, 10.027, 5.107], [3.523, 3.583, 7.873], [0.585, 0.909, 9.446], [2.174, 4.505, 11.561], [3.376, 5.093, 14.558], [9.448, 6.112, 11.997], [2.605, 4.09, 5.401], [10.39, 8.672, 8.304], [1.362, 0.161, 10.652], [8.619, 3.625, 11.402], [8.415, 2.168, 10.796], [8.535, 8.924, 10.452], [9.787, 4.766, 11.246], [1.323, 4.971, 5.776], [8.034, 4.657, 5.498], [4.728, 7.453, 5.922], [4.507, 6.543, 8.375], [7.152, 0.854, 8.622], [3.943, 8.838, 6.218], [2.94, 7.747, 10.167], [4.949, 4.838, 6.224], [10.04, 4.845, 9.62], [9.481, 3.463, 7.322], [6.614, 1.457, 5.426], [8.233, 0.871, 7.403], [0.058, 4.29, 5.036], [7.74, 10.089, 9.579], [5.024, 7.059, 11.629], [4.05, 7.972, 9.01], [1.112, 4.947, 7.404], [1.286, 8.006, 5.756], [9.753, 1.6, 10.083], [3.638, 2.064, 10.114], [4.82, 10.1, 5.791], [6.773, 6.34, 7.189], [7.916, 1.202, 12.14], [9.788, 8.181, 9.706], [9.26, 3.594, 5.705], [5.319, 1.043, 6.281], [2.726, 2.973, 9.113], [5.944, 9.59, 12.126], [3.839, 2.114, 11.722], [9.29, 6.03, 7.387], [9.034, 8.709, 5.677], [0.013, 8.662, 5.028], [8.076, 6.075, 6.305], [2.578, 8.879, 5.368], [1.52, 6.485, 5.279], [8.101, 0.973, 5.78], [7.429, 7.821, 10.844], [3.406, 7.274, 11.664], [2.423, 8.849, 14.076], [3.252, 8.431, 12.757], [3.565, 8.89, 7.797], [4.25, 2.17, 5.885], [6.516, 0.502, 14.496], [9.189, 9.402, 11.887], [6.684, 5.203, 22.925], [4.241, 2.176, 14.529], [3.972, 5.44, 23.024], [6.748, 7.354, 16.637], [3.271, 3.532, 12.243], [8.057, 1.258, 20.527], [1.174, 7.333, 17.452], [4.088, 1.537, 23.064], [7.996, 0.088, 23.066], [3.491, 0.996, 17.052], [1.65, 4.818, 16.759], [9.947, 0.98, 18.934], [4.962, 6.552, 16.293], [6.753, 7.13, 22.238], [1.19, 3.396, 21.455], [5.05, 7.153, 23.457], [-0.23, 3.32, 23.044], [0.383, 9.818, 19.545], [4.009, 8.604, 18.159], [1.201, 5.551, 18.646], [6.503, 9.357, 16.757], [2.963, 6.254, 16.162], [7.096, 3.979, 19.653], [1.956, 3.811, 19.601], [9.346, 8.91, 22.86], [2.246, 6.638, 20.099], [4.058, 7.468, 19.698], [9.876, 4.636, 18.235], [6.784, 1.992, 18.948], [7.812, 7.888, 23.631], [8.099, 6.013, 21.093], [8.962, 4.94, 22.618], [5.479, 1.787, 21.631], [2.853, 2.249, 18.632], [2.502, 1.946, 21.982], [4.682, 5.227, 21.21], [8.503, 1.95, 17.885], [2.118, 4.852, 22.461], [2.766, 10.329, 23.224], [8.271, 8.844, 21.149], [6.174, 3.708, 21.476], [8.484, 7.303, 17.793], [3.15, 8.964, 20.896], [5.89, 0.196, 19.455], [10.045, 6.6, 23.104], [3.961, 8.767, 22.694], [10.23, 8.376, 18.297], [7.82, 0.577, 16.168], [4.419, 3.487, 23.539], [5.28, 10.348, 23.184], [7.807, 3.127, 22.523], [1.481, 1.796, 15.111], [10.206, 6.87, 19.616], [8.466, 5.734, 19.114], [4.372, 3.811, 16.695], [9.173, 1.632, 22.401], [3.505, 5.858, 18.267], [-0.006, 0.182, 23.011], [6.053, 6.588, 18.918], [5.256, 4.843, 18.158], [6.616, -0.053, 21.558], [4.992, 10.238, 17.742], [9.039, 10.184, 14.652], [2.665, 7.18, 22.92], [1.475, 0.05, 21.491], [-0.026, 1.38, 12.745], [1.082, 6.658, 21.712], [5.586, 8.601, 21.291], [0.096, 1.67, 20.845], [-0.16, 4.871, 21.04], [0.624, 8.626, 21.827], [8.265, 2.5, 15.417], [1.094, 9.553, 13.392], [0.867, 1.92, 17.982], [1.394, 0.44, 12.352], [7.109, 4.916, 17.01], [6.183, 4.191, 14.411], [1.939, 7.562, 14.891], [2.688, 0.844, 19.804], [5.402, 1.897, 12.014], [4.531, 3.863, 14.956], [3.041, 1.171, 15.331], [3.029, 0.953, 12.53], [4.859, 3.004, 19.119], [3.266, 9.942, 14.927], [7.608, 4.158, 15.431], [9.122, 4.945, 14.989], [6.176, 1.38, 17.136], [6.221, 0.64, 12.86], [9.266, 10.081, 17.45], [0.031, 3.244, 16.207], [9.578, 7.025, 14.04], [9.197, 0.226, 13.056], [7.616, 7.348, 14.939], [2.494, 6.011, 12.006]]}, "notes_on_the_results": {"known_limit": "Where our DFT code holds a lanthanide's 4f shell in the core, it uses pslibrary's PAW files with an added f projector. That projector was set by agreement with VASP, so a repeat in VASP isn't wholly independent. "}, "run_times": ["melt and quench of 2 cells with the learned potential PET-MAD, 64 runs (167 atoms): 2,354 to 7,652 s each on 4 vCPUs (AMD EPYC, Intel Xeon).", "r²SCAN relaxation in our DFT code, 128 runs (167 atoms): 115 to 1,089 s each on 16 vCPUs (AMD EPYC, Intel Xeon).", "HSE06 single point in our DFT code, 4 runs (167 atoms): 449 to 905 s each on 16 vCPUs (AMD EPYC, Intel Xeon)."]}